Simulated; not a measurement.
{"formula": "ZnCm6Si2S14", "space_group": "P3", "property": "relaxed structure and formation energy", "method": {"name": "r²SCAN", "program": "dft", "known_error": "On compounds of Pa to Cm in our tests, with or without rVV10, it missed over 50 measured formation enthalpies by 0.07 to 0.08 eV per atom and 147 volumes by 2.2% on average."}, "notes": ["DFT took every step of the relaxation. No distortion of lower symmetry was looked for, except any that an order of spins or orbitals brings, so the crystal may be unstable against one.", "The values with spin–orbit coupling rest on a further run, with no atom moved and the spins started along c. All the others leave it out. With Pa to Cm we haven't tested the coupling's effect on the formation energy against measurement, and it can differ much between functionals and between programs.", "The hull is built from a list of measured and predicted phases of these elements, in the same method. Most of those were relaxed by a learned potential and then loosely by DFT, which in a few left the potential's cell as it was.", "In our tests the cohesive energies of Th to Cm missed by up to 1 eV per atom.", "The density takes Cm's mass number as 247.", "A label such as Cm1 counts that element's sites, in the structure's order.", "Our list of phases has no other structure of this formula, so none was compared.", "Nearly all the compounds of Cm from which the hull is built are copies of like elements' compounds, so a missing competing phase is likelier than usual.", "Curium has no stable isotope, so this crystal is radioactive.", "The gap in r²SCAN is typically 20 to 30% too narrow, by our tests.", "With spin–orbit coupling a gap in r²SCAN is usually too narrow, so it needn't be nearer the real one than the gap without.", "r²SCAN can choose the wrong magnetic order, or give one to a crystal that really has none."], "caution": "Some of these results are doubtful; see the notes after them.", "values": {"formation_energy_eV_per_atom": -1.782, "energy_above_hull_meV_per_atom": 0, "cohesive_energy_eV_per_atom": 5.04, "band_gap_eV": 2.37, "gap_is_direct": false, "least_direct_gap_eV": 2.42, "density_g_per_cm3": 6.84, "volume_Å3_per_atom": 21.68, "magnetic_order": "ferrimagnetic", "kind_of_order_is_decided_in_this_method": false, "net_moment_μB_per_formula_unit": 0.0, "formation_energy_with_spin_orbit_eV_per_atom": -1.763, "band_gap_with_spin_orbit_eV": 2.25, "dimensions_of_bonding": 3, "is_polar": true, "nearest_neighbours_Å": {"Si–S": 2.09, "Zn–S": 2.52, "Cm–S": 2.78}, "neighbours": {"Zn": "6 S (3 at 2.52 and 3 at 2.62 Å) [ZnS₆ octahedron, angles 85 to 96°]", "Cm1 and Cm2": "8 S at 2.78 to 3.18 Å", "Si1 and Si2": "4 S at 2.09 to 2.14 Å [SiS₄ tetrahedron, angles 106 to 113°]", "S1, S2, S4 and S6": "1 Si at 2.09 to 2.14 Å and 3 Cm at 2.84 to 3.02 Å", "S3 and S5": "1 Zn at 2.52 to 2.62 Å and 4 Cm at 2.78 to 3.18 Å"}, "shortest_distances_of_other_pairs_Å": {"Zn–Cm": 3.44, "Cm–Si": 3.61}, "lowest_mixture_of_other_formulas": [{"formula": "Cm4Si3S12", "space_group": "P2_1/c", "share_of_atoms": 0.551, "formation_energy_eV_per_atom": -1.582, "structure_is_by_analogy": true}, {"formula": "Cm2S3", "space_group": "Pnma", "share_of_atoms": 0.362, "formation_energy_eV_per_atom": -2.266, "structure_is_by_analogy": true}, {"formula": "ZnS", "space_group": "F-43m", "share_of_atoms": 0.087, "formation_energy_eV_per_atom": -0.982, "structure_is_from": "the Materials Project"}], "energy_above_that_mixture_meV_per_atom": -4}, "structure": {"cell": {"a": 10.046, "c": 5.705}, "sites": [["Zn", "1a", 0, 0, 0.0002], ["Cm", "3d", 0.126, 0.356, 0.2449], ["Cm", "3d", 0.3574, 0.2302, 0.7409], ["Si", "1b", "1/3", "2/3", 0.6602], ["Si", "1c", "2/3", "1/3", 0.1524], ["S", "1b", "1/3", "2/3", 0.027], ["S", "1c", "2/3", "1/3", 0.52], ["S", "3d", 0.0887, 0.2458, 0.7759], ["S", "3d", 0.11, 0.5866, 0.515], ["S", "3d", 0.2472, 0.1603, 0.2553], ["S", "3d", 0.5235, 0.1098, 0.0089]], "relaxed_in": "r²SCAN", "before_relaxation": {"source": "a guess, made by putting other elements into another crystal's structure, with its cell estimated from like compounds, by learned potentials and a fit to DFT's volumes", "space_group": "P3", "cell": {"a": 10.112, "c": 5.64}, "sites": [["Zn", "1a", 0, 0, 0], ["Cm", "3d", 0.1214, 0.3548, 0.2475], ["Cm", "3d", 0.3559, 0.2336, 0.7435], ["Si", "1b", "1/3", "2/3", 0.6598], ["Si", "1c", "2/3", "1/3", 0.1527], ["S", "1b", "1/3", "2/3", 0.0311], ["S", "1c", "2/3", "1/3", 0.5248], ["S", "3d", 0.0853, 0.2461, 0.7714], ["S", "3d", 0.1114, 0.5905, 0.512], ["S", "3d", 0.2473, 0.1641, 0.2515], ["S", "3d", 0.521, 0.1112, 0.0066]]}}, "notes_on_the_results": {"notes": ["Through its 6 S, Zn shares faces with 6 Cm, and corners with 6 Cm. Through its 8 S, each Cm shares faces with 1 Zn and 2 Cm, edges with 4 Cm and 1 Si, and corners with 1 Zn, 6 Cm and 2 Si. Through its 4 S, each Si shares edges with 3 Cm, and corners with 6 Cm.", "The formation energy is relative to hcp Zn, antiferromagnetic distorted double hcp Cm, diamond Si and orthorhombic S₈.", "The relaxed crystal is itself among the listed phases, one built by analogy with a form of La₆ZnSi₂S₁₄.", "The magnetic order is undecided, since the lowest states are too close to rank with confidence. Its opposed Cm moments are equal, as in an antiferromagnet, and it counts as ferrimagnetic only because no symmetry relates their sites.", "The band gap runs from the top of the valence bands at M in the spin of the positive moments to the bottom of the conduction bands at a point near k = (0.64, −0.32, 0.01) in the other. At their nearest, the two edges' k-points lie 0.20 Å⁻¹ apart. The least direct gap within one spin lies at a point near k = (0.32, 0.32, 0.03). Here k is in the reciprocal axes of the conventional cell."]}, "run_times": {"relaxation_and_ground_state": ["r²SCAN single point, 3 runs (23 atoms, spin-polarised): from 24 s to 72 s (both of those: 16 k-points, light settings) on 4 vCPUs, summing to 2.5 min.", "r²SCAN single point, 19 runs (spin-polarised): from 22 s (23 atoms, 16 k-points, light settings) to 8.0 min (46 atoms, 56 k-points) on 16 vCPUs, summing to 21 min.", "r²SCAN relaxation (23 atoms, 24 k-points, spin-polarised, 7 steps): 3.0 min on 16 vCPUs (Intel Xeon).", "r²SCAN single point with band energies, 4 runs (23 atoms, spin-polarised): from 23 s (16 k-points, bands at 17 k-points) to 3.5 min (112 k-points, bands at 42 k-points) on 16 vCPUs, summing to 8.0 min.", "r²SCAN+SOC single point with band energies, 2 runs (23 atoms, 16 k-points): 7.2 min (bands at 17 k-points) and 55 min (with a search for the band edges over many further k-points) on 16 vCPUs (Intel Xeon).", "Together these used 25 vCPU-hours."]}}